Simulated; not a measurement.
{"formula": "ZnIn2SnSb4", "space_group": "I-42m", "property": "spin–orbit splittings at the band edges", "method": {"name": "r²SCAN with spin–orbit coupling", "program": "dft", "known_error": "In our tests on 11 semiconductors with no atom heavier than tellurium, r²SCAN's split-off energies were typically 5% under the measured ones (in Carrier and Wei, arXiv:cond-mat/0403409), while its gaps are usually too narrow, and its spin splittings have had only one test against measurement (Sakano et al., arXiv:1205.3005)."}, "notes": ["The bands, and so the gap, were made self-consistent with spin–orbit coupling, with no atom moved.", "The remaining notes are on the crystal's structure and ground state.", "With spin–orbit coupling a gap in r²SCAN+rVV10 is usually too narrow, so it needn't be nearer the real one than the gap without."], "caution": "The crystal's structure or ground state is in some doubt; see the notes after the results.", "values": {"r²SCAN_gap_without_the_coupling_eV": 0.12, "r²SCAN_gap_with_the_coupling_eV": 0.0}, "structure": {"cell": {"a": 6.397, "c": 12.845}, "sites": [["Zn", "2a", 0, 0, 0], ["In", "4d", 0, 0.5, 0.25], ["Sn", "2b", 0, 0, 0.5], ["Sb", "8i", 0.2374, 0.2374, 0.1201]], "relaxed_in": "r²SCAN+rVV10", "starting_structure": "a calculated one, made by putting other elements into a structure from the Materials Project or the Crystallography Open Database and relaxing it with the learned potential PET-OMat"}, "ground_state": {"method": "r²SCAN+rVV10", "program": "dft", "energy_above_hull_meV_per_atom": 5, "magnetic_order": "none"}, "notes_on_the_results": {"notes": ["With the coupling any gap is under 0.05 eV in this functional, so there are no band edges to tell of.", "HSE06 with the coupling keeps a gap, of 0.15 eV.", "The remaining notes are on the crystal's structure and ground state.", "In r²SCAN+rVV10, a gap as narrow as this crystal's is often half the real one, or less."]}, "run_times": {"this_property": ["r²SCAN single point, 2 runs (8 atoms): 8 s (32 k-points) and 8 s (147 k-points) on 4 vCPUs (AMD EPYC).", "r²SCAN single point with band energies, 3 runs (8 atoms, 5×5×5 k-mesh): from 8 s (bands at 3 k-points) to 23 s (bands at 61 k-points) on 4 vCPUs (AMD EPYC), summing to 44 s.", "r²SCAN+SOC single point with band energies (8 atoms, 75 k-points, with a search for the band edges): 2.2 min on 16 vCPUs (AMD EPYC).", "Together these used 39 vCPU-minutes."]}}